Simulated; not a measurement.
{"formula": "BaO2", "space_group": "Pnma", "property": "band gap", "method": {"name": "HSE06, without phonons or spin–orbit coupling, but for the values that name the coupling", "program": "dft"}, "notes": ["HSE06's band edges were sought on its k-mesh, at points where the ground state's bands lie at or near their edges, and where its own levels pointed to a narrower gap. So a place that symmetry doesn't fix is usually taken from those bands, and is only rough.", "Coordinates of k are in the reciprocal axes of the conventional cell."], "values": {"band_gap_eV": 5.12, "gap_type": "indirect", "valence_top_at": "zone-boundary point k = (0, 0.5, 0.5)", "conduction_bottom_at": "zone-boundary point k = (0.5, 0, 0.5)", "least_direct_gap_eV": 5.17, "least_direct_gap_at": "near k = (0, 0, 0.48)", "band_gap_with_spin_orbit_eV": 5.12}, "structure": {"cell": {"a": 8.6, "b": 5.367, "c": 4.332}, "sites": [["Ba", "4c", 0.1238, 0.25, 0.1607], ["O", "4c", 0.3124, 0.25, 0.6013], ["O", "4c", 0.4293, 0.25, 0.8481]], "relaxed_in": "r²SCAN", "starting_structure": "a guess, made by putting other elements into another crystal's structure, and relaxing or resizing it with learned potentials"}, "ground_state": {"method": "r²SCAN", "program": "dft", "energy_above_hull_meV_per_atom": 23, "band_gap_eV": 4.02, "magnetic_order": "none"}, "notes_on_the_results": {"notes": ["Spin–orbit coupling doesn't change the gap in r²SCAN on this structure, and so is taken not to change HSE06's.", "The remaining notes are on the crystal's structure and ground state.", "The crystal lies 23 meV per atom above another structure of this formula, a measured one (COD 9013413) in space group I4/mmm."], "on_the_method": {"known_error": "In our tests on crystals other than halides to which it gave 4 to 6 eV, HSE06 missed 14 measured band gaps by 0.4 eV on average, nearly always too narrow, and 28 edges of absorption by as much, either way."}}, "run_times": {"this_property": ["HSE06 single point with band energies (12 atoms, 32 k-points, bands at 4 k-points): 14 s on 16 vCPUs (AMD EPYC).", "r²SCAN+SOC single point with band energies (12 atoms, 48 k-points, with a search for the band edges over many further k-points): 11 s on 16 vCPUs (AMD EPYC).", "Together these used 6.7 vCPU-minutes.", "Of these, the runs added for a study of the band edges with spin–orbit coupling (methods run: r²SCAN+SOC) used 2.9 vCPU-minutes.", "A calculation may also rest on runs that weren't added for it."]}}